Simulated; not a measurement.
{"formula": "ZnSiN2", "space_group": "Pna2_1", "property": "point defect", "of": {"defect": "interstitial N"}, "method": {"name": "HSE06 supercell at one k-point, with the atoms relaxed from where r²SCAN left them after a search in PBEsol, and corrected for its size, with r²SCAN's changes of energy in a larger supercell of 160 atoms", "program": "VASP 6.6.1, with our DFT code for the band gap and the permittivities, and pydefect 0.10.1 for the correction", "known_error": "This sort of defect wasn't checked systematically, but donors' levels deeper than 0.1 eV were 0.3 eV from measured ones on average, and anion vacancies' 0.5 eV; those tests had no larger supercell and no relaxation in the hybrid."}, "notes": ["Charges from +3 to −3 were calculated, in a supercell of 64 atoms whose images lie 9.6 Å apart. There, at one mean-value k-point, away from Γ, VASP relaxed 56 defect structures with PBEsol, and then, with r²SCAN, the best at each charge that the defect held. A relaxation stops, often at its first step in the second functional, once it is predicted to gain under 4 meV more in the first or 8 meV in the second, and that gain is counted. One that runs out of steps may have up to 50 meV left. The size correction (after Kumagai and Oba) uses a static permittivity of 9.0 to 9.8 by axis.", "Each charge's spin was chosen at a k-point that splits degenerate levels, and in PBEsol unless another came close there, so a higher one may be the true one. Only its likeliest places were calculated, so a lower one may have been missed. Only the nearest neighbours are listed, so longer bonds may be left out.", "The remaining notes are on the crystal's structure and ground state.", "The gap in r²SCAN is typically 20 to 30% too narrow, by our tests."], "caution": "Some of these results are doubtful; see the notes after them.", "structure": {"cell": {"a": 5.235, "b": 6.254, "c": 5.022}, "sites": [["Zn", "4a", 0.0836, 0.1245, 0], ["Si", "4a", 0.0727, 0.6251, 0.001], ["N", "4a", 0.0555, 0.5988, 0.3469], ["N", "4a", 0.1077, 0.1519, 0.4055]], "relaxed_in": "r²SCAN", "starting_structure": "a calculated one from the Materials Project"}, "values": {"host_band_gap_eV": 4.83, "stable_charges": [3, 2, 1, 0, -1], "further_charges_may_be_stable": true, "transition_levels": [{"charges": "+3/+2", "above_valence_band_eV": 0.06, "below_conduction_band_eV": 4.77}, {"charges": "+2/+1", "above_valence_band_eV": 0.73, "below_conduction_band_eV": 4.11}, {"charges": "+1/0", "above_valence_band_eV": 2.05, "below_conduction_band_eV": 2.79}, {"charges": "0/-1", "above_valence_band_eV": 2.84, "below_conduction_band_eV": 2.0}], "capture_of_a_carrier": {"charge_before": 1, "captures": "electron", "zero_phonon_line_eV": 2.79, "relaxation_energy_eV": 0.89, "mean_phonon_energy_meV": null, "huang_rhys_factor": null, "classical_barrier_to_nonradiative_capture_eV": null, "emission_peak_if_radiative_eV": 1.89, "emission_width_at_300_K_eV": 0.67}}, "ground_state": {"method": "r²SCAN", "program": "our DFT code", "energy_above_hull_meV_per_atom": 0, "magnetic_order": "none"}, "notes_on_the_results": {"notes": ["VASP then relaxed the perfect cell and eight of the defect's structures in HSE06, on the same lattice. The perfect cell's atoms moved by up to 0.01 Å, which gained 0.01 eV, and the defect's structures were given the same moves beforehand. The valence-band top is the perfect cell's highest level, moved by r²SCAN's step from its k-point to the true top. The gap of 4.83 eV is HSE06's by our DFT code on r²SCAN's structure, less the 0.02 eV by which relaxing narrowed it at the cell's k-point.", "With r²SCAN, VASP also relaxed the states that are stable or nearly so in a larger supercell, of 160 atoms whose images lie 12.5 Å apart, and corrected them likewise. That changed their energies by +0.01 eV at +3, +0.01 eV at +2, −0.03 eV at +1, +0.01 eV at 0, +0.03 eV at −1, +0.11 eV at −2 and +0.21 eV at −3. HSE06 wasn't run in that cell, and its energies at those charges are given the same changes.", "As the Fermi level rises through the gap, the defect's charge goes from +3 to +2, then +1, then 0, then −1. (+3/+2) lies 0.06 eV above the valence-band top and 4.77 eV below the conduction-band bottom. (+2/+1) lies 0.73 eV above the valence-band top and 4.11 eV below the conduction-band bottom. (+1/0) lies 2.05 eV above the valence-band top and 2.79 eV below the conduction-band bottom. (0/−1) lies 2.84 eV above the valence-band top and 2.00 eV below the conduction-band bottom.", "Counting from the valence-band top, the study from r²SCAN's energies, in HSE06's gap of 4.85 eV on r²SCAN's structure, has (+2/+1) at 0.92 eV; (+1/0) at 2.17 eV; (0/−1) at 2.92 eV.", "At a charge of −1, it has 1 N at 1.51 Å and 1 Si at 1.75 Å. At a charge of 0, with one unpaired electron and 64% of the atoms' spin on one N, it has 1 N at 1.39 Å. At a charge of +1, with two unpaired electrons and 76% of the atoms' spin on two N, it has 1 N at 1.29 Å. At a charge of +2, with one unpaired electron and 68% of the atoms' spin on one N, it has 1 N at 1.21 Å. At a charge of +3, it has 2 N at 1.28 to 1.40 Å.", "At a charge of −3 it can rearrange, but the best such structure that was found misses being stable by 0.09 eV where it comes nearest: it has 3 Si at 1.84 to 2.03 Å and 2 Zn at 1.90 to 2.26 Å, and one N atom has moved 0.9 Å away from it.", "The defect's own relaxation in HSE06 gained 0.09 eV at +3, 0.07 eV at +2, 0.01 eV at +1, 0.03 eV at 0, 0.02 eV at −1, 0.01 eV at −2 and 0.01 eV at −3.", "At a charge of +1 the defect can capture an electron from the conduction-band bottom, which frees 2.79 eV. The atoms then rearrange, by 18.6 amu^½ Å in mass-weighted distance, and give 0.89 eV to phonons, so the emission peaks at 1.89 eV. Of that relaxation, 0.23 eV is the correction for the cell's size, mostly for the ions' polarisation beyond it. The motion and its forces are only those within the cell. An atom moves by 1.5 Å or more, so that distance is too long if a like site lies nearer. By the forces that set off that motion, the phonons' mean energy is 83 meV, and so the Huang–Rhys factor is 11. That makes the band 0.64 eV wide at half its height in the cold, and 0.67 eV at 300 K. The two states' parabolas cross 1.0 eV up, which is the classical barrier to capture without light. Any error in HSE06's gap passes into these energies. One pair of parabolas doesn't describe so long a move, so the phonons' energy, the Huang–Rhys factor and the barrier can't be trusted. In our one test, HSE06 put the emission of C in GaN 0.6 eV too low.", "That near the valence-band top, and at so high a charge, (+3/+2) may not lie in the gap at all, given the error of the correction for the cell's size. The search stops at a charge of +3, though the defect has more electrons to lose. So a level may be missing where the Fermi level is low.", "HSE06 often makes so wide a gap too narrow, by a few tenths of an eV or, in the widest, by over 2 eV, so levels may lie further from one edge or both than is given, and one just inside the true gap may be missed."]}, "run_times": {"this_property": ["Our DFT code, r²SCAN single point (16 atoms, 72 k-points): 8 s on 4 vCPUs (Intel Xeon 6975P-C).", "Our DFT code, HSE06 single point with band energies (16 atoms, 36 k-points, bands at 8 k-points): 66 s on 16 vCPUs (AMD EPYC).", "Our DFT code, r²SCAN single point with band energies (16 atoms, 108 k-points, bands at 4 k-points): 10 s on 4 vCPUs (AMD EPYC).", "Our DFT code, r²SCAN DFPT Γ-point phonons, permittivity and Born charges with their ground state (16 atoms, 72 k-points, further k-points of its own for the field's response): 4 s on one H100 GPU.", "pydefect, finite-size charge corrections, 79 runs: 2 to 4 s each on 4 vCPUs, summing to 2.9 min.", "Its runs, timed or not, include those on the perfect crystal, and the semilocal search for the defect's structures."]}}